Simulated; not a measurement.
{"formula": "ScHf2Pd3", "space_group": "P4/mmm", "property": "Bader charges", "method": {"name": "r²SCAN, with Bader's analysis of the density", "program": "our DFT code", "known_error": "In our tests on over 100 crystals, our DFT code's and VASP's mean charges of an element differed by 0.01 e in the median, and by about 0.3 e at most, in perchlorates, where our DFT code's match a calculation with all the electrons."}, "notes": ["Sites are numbered by element in the order of the structure's list, and are given only where an element's atoms differ by 0.05 e or more.", "A Bader charge is not an oxidation state: in a salt it's usually smaller, and in an alloy it also counts how the atoms share the space.", "Our own script averages the atoms' charges, and gives any maximum of the density on a bond between two like atoms of a non-metal or metalloid to those atoms.", "Electrons between the atoms, as in an electride, count as an atom's unless the density has a maximum there.", "The values leave out spin–orbit coupling."], "structure": {"cell": {"a": 3.302, "c": 10.009}, "sites": [["Sc", "1a", 0, 0, 0], ["Hf", "2g", 0, 0, 0.3325], ["Pd", "1d", 0.5, 0.5, 0.5], ["Pd", "2h", 0.5, 0.5, 0.177]], "relaxed_in": "r²SCAN", "starting_structure": "a calculated one from the Alexandria database"}, "values": {"mean_charges_e": {"Sc": 1.58, "Hf": 1.63, "Pd": -1.61}, "charges_of_unlike_sites_e": {"Pd1": -1.56, "Pd2": -1.64}, "mean_basin_volumes_Å3": {"Sc": 11.4, "Hf": 14.0, "Pd": 23.3}}, "ground_state": {"method": "r²SCAN", "program": "our DFT code", "energy_above_hull_meV_per_atom": 59, "magnetic_order": "none"}, "run_times": {"this_property": ["Our DFT code, r²SCAN single point with Bader charges (6 atoms, 864 k-points): 20 s on 4 vCPUs (AMD EPYC)."]}}